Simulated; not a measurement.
{"material": "I4/mmm ZrAl₃(001) on Fd-3m YPt₂(100)", "family": "joints between two conductors", "design": {"substrate": "YPt2", "film": "ZrAl3", "fit": 1}, "method": "One abrupt interface between two stoichiometric slabs in vacuum, at 0 K, with the film strained to the substrate. Indices are on the axes of each space group's standard setting. Each crystal was relaxed beforehand in r²SCAN+rVV10 in VASP. The learned potential PET-MAD ranked its faces and endings, and with D3 chose the arrangement, and but for magnetic metals and some other magnets set the film's thinning and inner displacements and each slab's far face, which DFT holds as they are. r²SCAN+rVV10 in our DFT code (PAW, 480 eV, dipole correction) relaxed up to 6 Å on each side of the interface, and the same atoms of each slab alone, for up to three pairs of endings. The values are those of the pair with the highest work of separation less the cost of its two cuts, which is the potential's less what the bare slabs gain in DFT.", "check_against_measurements": {"summary": "The works were compared with published values for 30 pairs. The 6 pairs of solid elements, whose values rest on estimated surface energies, were 0.27 J/m² off (root mean square), but the 24 of a metal on a carbide, nitride or boride, mostly measured as liquid drops and then raised by 28% (the median by which the solid metals' calculated surface energies exceed their liquids' measured surface tensions), were 1.3 J/m² too high on average, and their differences hardly beat predicting none (1.15 against 1.26 J/m²). The work functions of 41 faces, nearly all of elements, were 0.31 eV off, and 0.11 eV too low on average. Works between other compounds, and the distance, are unchecked. About a fifth of the library was added after this comparison: most of its magnets, ordered alloys and semimetals, every crystal of over 24 atoms, and those with Pr, Nd or a noble gas.", "properties": {"work of separation": {"bar": "missed, with an error in a change of 1.18 J/m², against a bar of 0.45 and 1.44 for predicting no change", "least_change_taken_as_resolved": "1.45 J/m²"}, "contact potential": {"bar": "missed, with an error in a change of 0.41 eV, against a bar of 0.30 and 0.82 for predicting no change", "least_change_taken_as_resolved": "0.45 eV"}}}, "warnings": ["Nothing tests how far the two crystals would react in time, or whether this interface could be grown. Other faces, endings or oxygen contents can give very different values."], "substrate": {"formula": "YPt2", "space_group": "Fd-3m", "lattice_lengths_A": [7.633, 7.633, 7.633], "face": "(100)", "cells_in_the_ending": 1, "outer_planes_before_relaxing": "Pt₂, Y at 1.0 Å, Pt₂ at 1.9 Å, Y at 2.9 Å", "on_the_relaxed_bare_face": "each element's outermost atom lies at a depth of 0.0 Å for Pt and 0.7 Å for Y", "bare_work_function_eV": 4.45}, "film": {"formula": "ZrAl3", "space_group": "I4/mmm", "lattice_lengths_A": [3.994, 3.994, 17.179], "face": "(001)", "cells_in_the_ending": 1, "outer_planes_before_relaxing": "Al₂, ZrAl at 2.2 Å", "on_the_relaxed_bare_face": "each element's outermost atom lies at a depth of 0.0 Å for Al and 2.2 Å for Zr", "note": "The lattice lengths are the unstrained crystal's, and the bare levels the strained film's.", "bare_work_function_eV": 4.16}, "fit": "2 cells of ZrAl₃(001) on 1 of YPt₂(100), with [110] along [011], in 29.1 Å² and 53 atoms; the film is strained by −4.5% and −4.5% in the plane and +2.6% along its normal", "values": {"work_of_separation_J_per_m2": 4.04, "shortest_distance_across_A": 2.51, "contact_potential_eV": -0.29}, "standard_errors": {}, "definitions": {"work_of_separation_J_per_m2": "The energy to part the interface into two relaxed slabs, with the film still strained.", "shortest_distance_across_A": "The shortest distance between an atom of the substrate and one of the film.", "contact_potential_eV": "The film's work function less the substrate's, on the bare faces that join."}, "search": ["the learned potential PET-MAD, with D3's dispersion, relaxed 48 placings of 6 pairs of endings, and has a work of separation of 4.12 J/m² for this one", "YPt₂ ends, before relaxing and in one cell of its face, in Pt₂, Y at 1.0 Å, Pt₂ at 1.9 Å, Y at 2.9 Å", "ZrAl₃ ends, before relaxing and in one cell of its face, in Al₂, ZrAl at 2.2 Å"], "other_endings": ["in the same DFT with ZrAl₃ ending in ZrAl, Al₂ at 2.2 Å, which ranks 0.49 J/m² behind: contact potential −0.17 eV and work of separation 3.51 J/m², with a bare work function of 4.28 eV for ZrAl₃ and Al–Pt nearest across (its joined cell's furthest atom, of Pt, moved 0.20 Å)", "in the same DFT with YPt₂ ending in Pt, Y at 1.0 Å, Pt₂ at 1.9 Å, Y at 2.9 Å (the cut goes through a plane of Pt₂, and leaves it partly filled, with Pt), which ranks 0.71 J/m² behind: contact potential +0.22 eV and work of separation 3.27 J/m², with a bare work function of 3.94 eV for YPt₂ and Al–Pt nearest across (its joined cell's furthest atom, of Pt, moved 0.42 Å)"], "bonding": "shortest distance across 2.51 Å (Al–Pt, the film's atom first); contacts within 1.17 times their covalent radii and 0.7 Å of both atoms' shortest: Al–Pt 27.5 per nm² at 2.51–2.60 Å, Al–Y 6.9 per nm² at 3.07 Å", "structure": {"cell_A": [[5.397, 0.0, 0.0], [0.0, 5.397, 0.0], [0.0, 0.0, 43.2]], "symbols": "Y Pt Pt Y Pt Pt Y Pt Pt Y Pt Pt Y Pt Pt Y Pt Pt Y Pt Pt Al Zr Al Al Zr Al Al Al Al Zr Al Al Zr Al Al Al Al Zr Al Al Zr Al Al Al Al Zr Al Al Zr Al Al Al", "substrate_atoms": 21, "positions_from_the_learned_potential_A": [[2.32, 0.01, 7.05], [0.06, 3.98, 7.9], [0.07, 1.44, 7.9], [2.63, 2.71, 8.95], [3.81, 0.01, 9.53], [1.11, 5.4, 9.94], [5.34, 2.7, 10.79], [2.72, 1.36, 11.65], [2.72, 4.07, 11.67], [0.0, 0.0, 12.62], [1.35, 2.7, 13.57], [4.05, 2.7, 13.57], [2.71, 5.37, 14.54], [0.01, 3.98, 15.51], [0.0, 1.29, 15.42], [2.72, 2.66, 16.42], [4.05, 5.39, 17.32], [1.38, 5.39, 17.31], [0.02, 2.62, 18.31], [2.71, 1.35, 19.33], [2.71, 4.03, 19.28], [2.71, 1.36, 36.15], [2.71, 4.06, 36.07], [4.07, 0.02, 34.06], [1.37, 0.02, 34.06], [2.72, 4.06, 31.99], [2.72, 1.36, 31.85], [4.07, 0.02, 29.7], [1.37, 0.01, 29.7], [2.72, 4.06, 27.48], [2.72, 1.36, 27.43], [1.36, 0.01, 25.32], [4.06, 0.01, 25.32], [2.71, 1.36, 23.24], [2.71, 4.06, 23.14], [1.32, 0.0, 20.93], [4.1, 0.0, 20.93], [0.01, 4.06, 36.15], [0.02, 1.36, 36.07], [1.37, 2.71, 34.06], [4.07, 2.71, 34.06], [0.02, 1.36, 31.99], [0.02, 4.06, 31.85], [1.37, 2.71, 29.7], [4.07, 2.71, 29.7], [0.02, 1.36, 27.48], [0.02, 4.06, 27.43], [4.07, 2.72, 25.32], [1.36, 2.72, 25.32], [0.02, 4.07, 23.18], [0.01, 1.36, 23.18], [4.07, 2.71, 21.03], [1.35, 2.7, 21.04]], "relaxed_positions_A": [[2.32, 0.01, 7.05], [0.06, 3.98, 7.9], [0.07, 1.44, 7.9], [2.63, 2.71, 8.95], [3.81, 0.01, 9.53], [1.11, 5.4, 9.94], [5.34, 2.7, 10.79], [2.72, 1.36, 11.65], [2.72, 4.07, 11.67], [0.0, 0.0, 12.62], [1.35, 2.7, 13.57], [4.05, 2.7, 13.57], [2.7, 5.38, 14.53], [0.0, 4.09, 15.44], [0.0, 1.39, 15.5], [2.7, 2.65, 16.42], [4.04, 5.37, 17.34], [1.37, 5.37, 17.33], [0.01, 2.68, 18.29], [2.7, 1.32, 19.36], [2.7, 4.01, 19.27], [2.7, 1.34, 36.17], [2.7, 4.04, 36.1], [4.06, -0.01, 34.08], [1.36, -0.01, 34.08], [2.71, 4.04, 32.01], [2.71, 1.34, 31.88], [4.06, -0.01, 29.72], [1.36, -0.01, 29.72], [2.71, 4.04, 27.5], [2.71, 1.34, 27.45], [1.35, -0.01, 25.34], [4.06, -0.01, 25.34], [2.71, 1.32, 23.25], [2.71, 4.03, 23.13], [1.32, -0.04, 20.95], [4.1, -0.04, 20.94], [0.0, 4.04, 36.17], [0.01, 1.34, 36.1], [1.36, 2.69, 34.08], [4.06, 2.69, 34.08], [0.01, 1.34, 32.01], [0.01, 4.04, 31.88], [1.36, 2.69, 29.72], [4.06, 2.69, 29.72], [0.01, 1.34, 27.5], [0.01, 4.04, 27.45], [4.06, 2.69, 25.34], [1.36, 2.69, 25.34], [0.01, 4.05, 23.22], [0.01, 1.34, 23.14], [4.06, 2.69, 21.05], [1.35, 2.69, 21.05]], "largest_force_eV_per_A": 0.014}, "run_times": ["structure search with the learned potential PET-MAD and D3 (53 atoms): 161 s on 16 vCPUs (AMD EPYC).", "r²SCAN+rVV10 relaxation of a slab in our DFT code, 7 runs (21 to 53 atoms): 51 to 150 s each on 16 vCPUs (Intel Xeon).", "r²SCAN+rVV10 single point of a slab in our DFT code, 7 runs (21 to 53 atoms): 26 to 144 s each on 16 vCPUs (Intel Xeon)."]}